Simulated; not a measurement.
{"formula": "Li3NiCo2O6", "space_group": "C2/m", "property": "effective masses", "method": {"name": "r²SCAN+U without spin–orbit coupling or phonons, as the bare bands' conductivity masses, averaged over each edge's carriers at 300 K", "program": "The DFT code and BoltzTraP2 26.3.1"}, "notes": ["A carrier's mass is the harmonic mean over directions.", "The distance to the next band is the least at one k-point, among the states within 0.1 eV of the edge.", "A density-of-states mass is that of one band with both spins which would hold as many carriers.", "The moments are held in their order, which a real crystal may have lost at 300 K. Another order, even of nearly the same energy, can halve or double a heavy mass.", "These masses can depend strongly on the U, and with the same U two codes differed by a quarter in one of our tests. Real carriers in such a crystal may hop as small polarons, which are left out.", "Coordinates of k are in the reciprocal axes of the conventional cell.", "The remaining notes are on the crystal's structure and ground state.", "In our tests on oxides, the gap in r²SCAN with a U missed measured ones by 0.5 eV on average, and was about as often too wide as too narrow.", "r²SCAN+U can choose the wrong magnetic order, or give one to a crystal that really has none."], "caution": "Some of these results are doubtful; see the notes after them.", "values": {"electron_mass_mₑ": 2.5, "electron_masses_by_direction_mₑ": {"along b": 1.6, "at 5° from c": 1.9, "at 5° from the normal to the bc plane": 21}, "electron_density_of_states_mass_mₑ": 3.5, "effective_density_of_conduction_states_at_300_K_per_cm3": 1.7e+20, "conduction_bottom_at": "near k = (0, 0.29, 0.5)", "distance_to_the_next_conduction_band_of_its_spin_eV": 2.52, "distance_to_the_conduction_bottom_of_the_other_spin_eV": 1.82, "hole_mass_mₑ": 3.1, "hole_masses_by_direction_mₑ": {"at 5° from the normal to the bc plane": 1.6, "at 5° from c": 4.0, "along b": 16}, "hole_density_of_states_mass_mₑ": 3.4, "effective_density_of_valence_states_at_300_K_per_cm3": 1.6e+20, "valence_top_at": "near k = (1, 0.08, −0.5)", "distance_to_the_next_valence_band_of_its_spin_eV": 0.35, "distance_to_the_valence_top_of_the_other_spin_eV": 0.28}, "structure": {"cell": {"a": 12.619, "b": 2.8, "c": 5.675, "beta": 103.72}, "sites": [["Li", "2c", 0, 0, 0.5], ["Li", "4i", 0.328, 0, 0.159], ["Ni", "2a", 0, 0, 0], ["Co", "4i", 0.3308, 0, 0.6679], ["O", "4i", 0.1672, 0, 0.1028], ["O", "4i", 0.1741, 0, 0.5658], ["O", "4i", 0.4877, 0, 0.7648]], "relaxed_in": "r²SCAN+U (U = 2.4 eV on Ni and 2.3 eV on Co)", "starting_structure": "a calculated one from the Materials Project"}, "ground_state": {"method": "r²SCAN+U", "program": "dft", "energy_above_hull_meV_per_atom": 12, "magnetic_order": "ferromagnetic", "kind_of_order_is_decided_in_this_method": false}, "notes_on_the_results": {"notes": ["The gap of these bands, 0.17 eV, is well under HSE06's, 1.71, but HSE06 can overstate the gaps of such compounds, so either may be the nearer.", "The real crystal may be a metal, without these band edges.", "The remaining notes are on the crystal's structure and ground state.", "The crystal's relaxation began in space group C2/m with 24 atoms in the primitive cell, and ended within 0.03 Å of a smaller cell in that group.", "Another structure of this formula, one from the Materials Project in space group P-1, lies 7 meV per atom below the crystal.", "The magnetic order is undecided, since the lowest states are too close to rank with confidence.", "The gap depends on the order: in r²SCAN+U and on the same k-points, another state, with opposed spins and no net moment, has a gap that is 0.30 eV wider."], "on_the_method": {"known_error": "We have no test on magnets or on bands as narrow as its holes', whose masses depend strongly on the functional and the U, and whose real carriers often hop as small polarons."}}, "run_times": {"this_property": ["r²SCAN+U single point with band energies, 6 runs (12 atoms, 450 k-points, spin-polarised): from 19 s (bands at 295 k-points) to 42 s (bands at 320 k-points) on 16 vCPUs (Intel Xeon), summing to 2.6 min.", "BoltzTraP2, band interpolation and Boltzmann transport (12 atoms, 4 bands, 686 irreducible k-points): 14 s on 4 vCPUs (Intel Xeon).", "Together these used 42 vCPU-minutes."]}}